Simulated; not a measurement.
{"formula": "AgCd2InSe4", "space_group": "I-42m", "property": "point defect", "of": {"defect": "Cd on In's site"}, "method": {"name": "r²SCAN+rVV10 supercell at one k-point, searched from several starting structures in PBEsol, corrected for its size, and set against HSE06's band edges", "program": "VASP 6.6.1, with our DFT code for the band edges and the permittivity, and pydefect 0.10.1 for the correction", "known_error": "This sort of defect wasn't checked systematically, but donors' levels deeper than 0.1 eV were 0.4 eV from measured ones on average, and anion vacancies' 0.6 eV; formation energies were 0.5 eV off for Schottky and Frenkel pairs, nearly all in halides, and a like calculation of neutral oxygen vacancies was 0.8 eV off."}, "notes": ["Charges from +1 to −1 were calculated, in a supercell of 48 atoms whose images lie 11.4 Å apart. There, at one mean-value k-point, away from Γ, VASP relaxed eight defect structures with PBEsol, and then, with r²SCAN+rVV10, the best at each charge that the defect held. A relaxation stops, often at its first step in the second functional, once it is predicted to gain under 4 meV more in the first or 8 meV in the second, and that gain is counted. One that runs out of steps may have up to 50 meV left. The size correction (after Kumagai and Oba) uses a static permittivity of 10.4 to 10.6 by axis.", "Only the nearest neighbours are listed, so longer bonds may be left out.", "The remaining notes are on the crystal's structure and ground state.", "r²SCAN+rVV10 puts Cu's and Ag's filled d levels too high, so such a compound's gap is typically 0.6 to 1.1 eV too narrow, and can close."], "values": {"host_band_gap_eV": 1.19, "stable_charges": [0, -1], "transition_levels": [{"charges": "0/-1", "above_valence_band_eV": 0.07, "below_conduction_band_eV": 1.13, "kind": "shallow acceptor"}], "formation_energy_with_fermi_level_at_valence_band_top_eV": {"+1": 1.75, "0": 1.13, "-1": 1.2}, "formation_energy_with_fermi_level_in_mid_gap_eV": 0.6, "growth_for_these_energies": {"favours_the_defect": "most", "chemical_potentials_from_elements_at_0_K_eV": {"Cd": -1.4, "In": -1.73}, "in_equilibrium_with": ["solid CdSe from the Materials Project", "solid AgSe₂ (structure by analogy)", "solid Ag₂Se from the Materials Project"]}, "opposite_growth": {"chemical_potentials_from_elements_at_0_K_eV": {"Cd": -1.01, "In": -1.1}, "in_equilibrium_with": ["elemental Ag", "solid CdIn₂Se₄ from the Materials Project"], "adds_to_formation_energy_eV": 0.23}}, "structure": {"cell": {"a": 6.115, "c": 11.978}, "sites": [["Ag", "2a", 0, 0, 0], ["Cd", "4d", 0, 0.5, 0.25], ["In", "2b", 0, 0, 0.5], ["Se", "8i", 0.2468, 0.2468, 0.3769]], "relaxed_in": "r²SCAN+rVV10", "starting_structure": "a calculated one from the Alexandria database"}, "ground_state": {"method": "r²SCAN+rVV10", "program": "our DFT code", "energy_above_hull_meV_per_atom": 1, "magnetic_order": "none"}, "notes_on_the_results": {"notes": ["Aligned by the mean electrostatic potential, HSE06's valence-band top lies 0.32 eV below r²SCAN+rVV10's, and its conduction-band bottom 0.24 eV above r²SCAN+rVV10's, whose gap is 0.63 eV with the supercell's settings. Unless it is said below, a deep level stays put while those edges move, so its depth changes by that edge's shift.", "The level (0/−1) is shallow: no deeper state of its hole was found by a search that began in PBEsol, and a hydrogen-like model with a calculated band mass of 0.52 free-electron masses binds it by roughly 0.065 eV. No positive state was found to be stable in the gap (though the crossing (+1/−1) lies only 0.28 eV inside the valence band).", "At a charge of −1, it has 4 Se at 2.63 Å, where In had 4 Se at 2.59 Å.", "At a charge of +1 it or the atoms near it can rearrange, but the best such structure that was found misses being stable by 0.62 eV where it comes nearest: it has 4 Se at 2.53 to 2.79 Å, where In had 4 Se at 2.59 Å, and lies 0.8 Å off the site, and 2 Se atoms have moved 0.8 to 1.0 Å off their sites.", "These energies put the crystal 1 meV per atom above its competing phases of other formulas, which is within the functional's error, so it is taken as level with them, which narrows the chemical potentials' range or fixes them."]}, "run_times": {"this_property": ["Our DFT code, r²SCAN single point, 2 runs (8 atoms): 6 s (75 k-points) and 12 s (200 k-points) on 4 vCPUs (Intel Xeon 6975P-C).", "Our DFT code, r²SCAN single point with band energies, 3 runs (8 atoms): from 8 s (75 k-points, bands at 4 k-points) to 14 s (5×5×5 k-mesh, bands at 70 k-points) on 4 vCPUs, summing to 31 s.", "Our DFT code, HSE06 single point (8 atoms, 75 k-points): 36 s on 16 vCPUs (AMD EPYC).", "Our DFT code, r²SCAN DFPT Γ-point phonons, permittivity and Born charges with their ground state (8 atoms, 200 k-points, further k-points of its own for the field's response): 4.3 min on 4 vCPUs (Intel Xeon 6975P-C).", "pydefect, finite-size charge corrections, 7 runs: 2 s each on 4 vCPUs, summing to 14 s.", "Its runs, timed or not, include those on the perfect crystal, and any on an element, but not those behind its hull of competing phases."]}}